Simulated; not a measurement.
{"formula": "Zr5Ir6In", "space_group": "Immm", "property": "plasma frequency and Fermi velocity", "method": {"name": "r²SCAN", "program": "The DFT code and BoltzTraP2 26.3.1", "known_error": "In our tests on 28 metals, its plasma frequencies missed the measured ones by 13% in the median and were mostly too high, most of all in the magnets Fe and FeSn, at 1.7 and 2.6 times the measured."}, "notes": ["BoltzTraP2 interpolated the bands from 1151 irreducible k-points. The sums over the Fermi surface are at 300 K, without spin–orbit coupling. The plasma frequency is Drude's, unscreened. All electrons are taken to have one mean free path λ, which isn't calculated. Correlations that make electrons heavier are left out."], "values": {"plasma_frequency_eV": 3.7, "rms_fermi_velocity_1e5_m_per_s": 3.74, "resistivity_times_mean_free_path_1e-16_ohm_m2": 16.0, "lowest_plasma_frequency_eV": 2.74, "highest_plasma_frequency_eV": 5.01, "resistivity_times_mean_free_path_along_best_axis_1e-16_ohm_m2": 9.24, "resistivity_times_mean_free_path_along_worst_axis_1e-16_ohm_m2": 27.3}, "structure": {"cell": {"a": 4.376, "b": 7.321, "c": 13.118}, "sites": [["Zr", "2a", 0, 0, 0], ["Zr", "4i", 0, 0, 0.3329], ["Zr", "4j", 0.5, 0, 0.1601], ["Ir", "4h", 0, 0.2435, 0.5], ["Ir", "8l", 0, 0.255, 0.169], ["In", "2d", 0.5, 0, 0.5]], "relaxed_in": "r²SCAN", "starting_structure": "a calculated one from the Alexandria database"}, "ground_state": {"method": "r²SCAN", "program": "dft", "energy_above_hull_meV_per_atom": 73, "magnetic_order": "none"}, "notes_on_the_results": {"notes": ["The plasma frequency is 5.01 eV along b, 2.90 along a and 2.74 along c, with a root mean square of 3.70. On their own k-mesh, these sums have 0.65 states per eV and atom at the Fermi level.", "The resistivity times λ is 9.24 × 10⁻¹⁶ Ω m² along b, 23.6 along a and 27.3 along c, with a harmonic mean of 16.0."]}, "run_times": {"this_property": ["r²SCAN single point with band energies, 8 runs (12 atoms, 243 k-points): from 10 s (bands at 320 k-points) to 37 s (bands at 575 k-points) on 16 vCPUs, summing to 2.5 min.", "BoltzTraP2, band interpolation and Boltzmann transport, 4 runs (12 atoms): from 8 s (8 bands, 77 irreducible k-points) to 16 s (9 bands, 1,151 irreducible k-points) on 4 vCPUs (AMD EPYC), summing to 44 s.", "Together these used 43 vCPU-minutes."]}}